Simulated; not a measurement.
{"formula": "KCd2Zn2As2P", "space_group": "R-3m", "property": "orbital make-up of the electronic states", "method": {"name": "r²SCAN, with Löwdin's projections of the states", "program": "our DFT code", "known_error": "In our tests on 61 crystals, our DFT code and VASP agreed within 0.05 eV on a centre and 1 point on a share nine times in ten, but another choice of orbitals often changes a share by 10 to 60% of itself, and typically moves a centre by 0.1 eV, or by 0.3 for an early metal's d and 0.7 for a metal's p."}, "notes": ["Our DFT code projects the states on free atoms' orbitals, made orthogonal by Löwdin's method, and our own script averages over energy, so counts and shares are approximate.", "A shell's centre is the mean energy of the middle 80% of its filled states, over all its element's atoms, and its marks are the means around their 10% and 90% points. Its count includes its share of the bonds, so a formally empty shell has one too.", "In our tests against measurement (in arXiv:1505.05245 and arXiv:2007.11150), r²SCAN put the d states of Zn and Cd 1.6 to 3.2 eV too high.", "Energies are from the valence-band top, and states are counted down to −17 eV. A shell may have gaps between its marks, so its centre is a mean and needn't be a level. Weight in a distant band can pull a mark far out, and the centre too.", "The shares of the highest filled and the lowest empty state are means over any states that are degenerate with them. Those within 0.3 eV can differ, since a flatter band nearby can outweigh that state."], "caution": "Some of these results are doubtful; see the notes after them.", "values": {"filled_shells": {"K 3p": {"electrons_per_atom": 6.0, "centre_eV": -14.82, "lower_mark_eV": -14.9, "upper_mark_eV": -14.8}, "Cd 4d": {"electrons_per_atom": 10.0, "centre_eV": -8.9, "lower_mark_eV": -9.3, "upper_mark_eV": -8.5}, "Zn 3d": {"electrons_per_atom": 10.0, "centre_eV": -7.3, "lower_mark_eV": -7.4, "upper_mark_eV": -7.0}, "As 4s": {"electrons_per_atom": 1.8, "centre_eV": -10.92, "lower_mark_eV": -11.7, "upper_mark_eV": -6.1}, "As 4p": {"electrons_per_atom": 4.7, "centre_eV": -2.6, "lower_mark_eV": -5.4, "upper_mark_eV": -1.0}, "P 3p": {"electrons_per_atom": 4.8, "centre_eV": -2.52, "lower_mark_eV": -5.9, "upper_mark_eV": -0.9}}, "shares_within_0.3_eV_of_the_valence_band_top_percent": {"P 3p": 48, "As 4p": 42, "Cd 4d": 3, "Zn 3d": 2, "the rest": 4}, "shares_within_0.3_eV_of_the_conduction_band_bottom_percent": {"As 4s": 17, "As 4p": 8, "P 3p": 5, "Zn 3d": 1, "the rest": 69}, "shares_of_the_highest_filled_state_percent": {"P 3p": 46, "As 4p": 45, "Cd 4d": 3, "Zn 3d": 2, "the rest": 4}, "shares_of_the_lowest_empty_state_percent": {"As 4s": 21, "As 4p": 4, "Zn 3d": 1, "the rest": 74}}, "structure": {"cell": {"a": 4.198, "c": 37.362}, "sites": [["K", "3a", 0, 0, 0], ["Cd", "6c", 0, 0, 0.1983], ["Zn", "6c", 0, 0, 0.4061], ["As", "6c", 0, 0, 0.2697], ["P", "3b", 0, 0, 0.5]], "relaxed_in": "r²SCAN", "starting_structure": "a calculated one from the Open Quantum Materials Database"}, "ground_state": {"method": "r²SCAN", "program": "our DFT code", "energy_above_hull_meV_per_atom": 25, "magnetic_order": "none"}, "notes_on_the_results": {"notes": ["The highest energy at which K 3p holds most of the states is −14.75 eV, and the next band begins 2.75 eV above that.", "The rest of the states lies in shells that aren't named, such as most elements' outer s, or in no orbital, as between the atoms. At the conduction-band bottom it is so large that the named shells are a poor description. Most metals' empty p shells aren't projected on, so their neighbours' counts and shares take in part of that weight.", "The remaining notes are on the crystal's structure and ground state.", "At its size, the gap in r²SCAN is typically 20 to 40% too narrow, by our tests, and can be under half the real one."]}, "run_times": {"this_property": ["Our DFT code, r²SCAN single point with density of states (8 atoms, 8×8×8 k-mesh, 15×15×15 k-mesh for the density of states): 38 s on 16 vCPUs (Intel Xeon)."]}}